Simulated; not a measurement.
{"formula": "C9H18N4O6", "space_group": "P1", "property": "relaxed structure and formation energy", "method": {"name": "r²SCAN+rVV10", "program": "dft", "known_error": "On molecular and organic crystals with hydrogen in our tests, none with a Hubbard U, it put 14 formation energies 0.1 eV per atom below their measured enthalpies, and made volumes 5% too small, on average. Its competing phases and elements may have used any of our builds. Put on one zero, their energies agreed within 0.13 meV per atom in nine of ten, but about one magnetic run in fifty ended in another state."}, "notes": ["The hull is built from a list of measured and predicted phases of these elements, in the same method. Most of those were relaxed by a learned potential and then loosely by DFT, which in a few left the potential's cell as it was.", "The formation energy leaves out zero-point energy, which matters with so much hydrogen, and in our tests those of compounds rich in N–H bonds lay 0.06 to 0.19 eV per atom below their measured enthalpies.", "The cohesive energy is relative to free atoms, and not to free molecules.", "An organic compound can lie far above the hull and still keep, since its bonds change only over high barriers.", "The groups are judged by their atoms' distances, and leave out bonds to metals.", "A label such as C1 counts that element's sites, in the structure's order.", "The formation energy is relative to graphite, H₂ molecules, O₂ molecules and N₂ molecules.", "Our list of phases has no other structure of this formula, so none was compared.", "In a crystal of molecules, the gap in r²SCAN+rVV10 was typically 35 to 45% narrower than by G₀W₀ in our tests."], "structure": {"cell": {"a": 5.317, "b": 6.51, "c": 10.011, "alpha": 70.14, "beta": 76.62, "gamma": 72.2}, "sites": [["C", "1a", 0, 0, 0], ["C", "1a", 0.0124, 0.497, 0.4966], ["C", "1a", 0.0837, 0.8409, 0.906], ["C", "1a", 0.1708, 0.2041, 0.1261], ["C", "1a", 0.2392, 0.0317, 0.0435], ["C", "1a", 0.53, 0.7433, 0.4716], ["C", "1a", 0.7329, 0.5868, 0.5688], ["C", "1a", 0.7865, 0.2276, 0.3203], ["C", "1a", 0.8396, 0.8049, 0.8693], ["H", "1a", 0.0501, 0.3634, 0.0671], ["H", "1a", 0.1444, 0.0143, 0.3462], ["H", "1a", 0.1553, 0.1078, 0.7233], ["H", "1a", 0.2098, 0.6799, 0.9598], ["H", "1a", 0.2531, 0.8636, 0.6919], ["H", "1a", 0.3558, 0.2357, 0.135], ["H", "1a", 0.3504, 0.8701, 0.1064], ["H", "1a", 0.3768, 0.0901, 0.9475], ["H", "1a", 0.44, 0.929, 0.7779], ["H", "1a", 0.4362, 0.4569, 0.2805], ["H", "1a", 0.5103, 0.2333, 0.5], ["H", "1a", 0.6526, 0.4444, 0.6391], ["H", "1a", 0.6839, 0.467, 0.1319], ["H", "1a", 0.7531, 0.6758, 0.6397], ["H", "1a", 0.8164, 0.7076, 0.3231], ["H", "1a", 0.8257, 0.0577, 0.5316], ["H", "1a", 0.8667, 0.9321, 0.0949], ["H", "1a", 0.8834, 0.1634, 0.9406], ["O", "1a", 0.0644, 0.5705, 0.3606], ["O", "1a", 0.1763, 0.3576, 0.5753], ["O", "1a", 0.298, 0.8202, 0.5202], ["O", "1a", 0.61, 0.7937, 0.3339], ["O", "1a", 0.7381, 0.6493, 0.9513], ["O", "1a", 0.7532, 0.9446, 0.7562], ["N", "1a", 0.0337, 0.1317, 0.2708], ["N", "1a", 0.2423, 0.9398, 0.7692], ["N", "1a", 0.6188, 0.3842, 0.2345], ["N", "1a", 0.6997, 0.1592, 0.4607]], "relaxed_in": "r²SCAN+rVV10", "before_relaxation": {"source": "a measured one from the Crystallography Open Database", "space_group": "P1", "cell": {"a": 5.353, "b": 6.931, "c": 9.919, "alpha": 69.58, "beta": 77.93, "gamma": 71.13}, "sites": [["C", "1a", 0, 0, 0], ["C", "1a", 0.0095, 0.4768, 0.5006], ["C", "1a", 0.0876, 0.8394, 0.911], ["C", "1a", 0.1568, 0.1973, 0.1244], ["C", "1a", 0.2337, 0.034, 0.0435], ["C", "1a", 0.5325, 0.7256, 0.4744], ["C", "1a", 0.7357, 0.566, 0.572], ["C", "1a", 0.7856, 0.2173, 0.3188], ["C", "1a", 0.8446, 0.8055, 0.8747], ["H", "1a", 0.0391, 0.3278, 0.0696], ["H", "1a", 0.115, 0.0118, 0.3276], ["H", "1a", 0.1428, 0.0524, 0.7226], ["H", "1a", 0.1971, 0.7022, 0.9668], ["H", "1a", 0.2928, 0.8366, 0.7216], ["H", "1a", 0.3153, 0.2311, 0.1309], ["H", "1a", 0.3327, 0.8984, 0.1039], ["H", "1a", 0.3506, 0.0797, 0.957], ["H", "1a", 0.3862, 0.9483, 0.7921], ["H", "1a", 0.463, 0.4331, 0.2707], ["H", "1a", 0.5457, 0.2033, 0.4922], ["H", "1a", 0.6643, 0.4465, 0.6295], ["H", "1a", 0.6664, 0.4243, 0.1434], ["H", "1a", 0.7577, 0.6328, 0.6383], ["H", "1a", 0.7871, 0.6993, 0.3315], ["H", "1a", 0.806, 0.0386, 0.5151], ["H", "1a", 0.8873, 0.9471, 0.0864], ["H", "1a", 0.8961, 0.1363, 0.9429], ["O", "1a", 0.0548, 0.5526, 0.3639], ["O", "1a", 0.1752, 0.3369, 0.5773], ["O", "1a", 0.3061, 0.8008, 0.5253], ["O", "1a", 0.6048, 0.7794, 0.3368], ["O", "1a", 0.7472, 0.6646, 0.9609], ["O", "1a", 0.7551, 0.9308, 0.76], ["N", "1a", 0.0265, 0.1255, 0.2687], ["N", "1a", 0.243, 0.928, 0.773], ["N", "1a", 0.6189, 0.3768, 0.2345], ["N", "1a", 0.7026, 0.1445, 0.4585]]}}, "values": {"formation_energy_eV_per_atom": -0.527, "energy_above_hull_meV_per_atom": 102, "cohesive_energy_eV_per_atom": 4.52, "band_gap_eV": 5.03, "gap_is_direct": false, "least_direct_gap_eV": 5.12, "density_g_per_cm3": 1.5, "volume_Å3_per_atom": 8.3, "magnetic_order": "none", "covalent_groups_of_non_metals_per_formula_unit": {"C6H15N4O2": 1, "C3H3O4": 1}, "dimensions_of_bonding": 0, "is_polar": true, "nearest_neighbours_Å": {"H–N": 1.01, "H–O": 1.07, "C–H": 1.09, "C–O": 1.23, "C–N": 1.33}, "neighbours": {"C1, C5 and C7": "2 H at 1.09 to 1.10 Å (106 to 107° apart) and 2 C at 1.51 to 1.53 Å (C–C–C 112 to 117°)", "C2, C6 and C9": "2 O at 1.23 to 1.30 Å (121 to 125° apart) and 1 C at 1.51 to 1.53 Å", "C3": "1 H at 1.09 Å, 1 N at 1.48 Å and 2 C at 1.53 Å", "C4": "2 H at 1.09 Å (107° apart), 1 N at 1.45 Å and 1 C at 1.52 Å (N–C–C 114°)", "C8": "3 N (2 at 1.33 and 1 at 1.34 Å)", "H1, H4, H6, H7, H8, H12, H14, H17 and H18": "1 C at 1.09 to 1.10 Å", "H2, H3, H5, H10, H11 and H13": "1 N at 1.02 to 1.04 Å, facing 1 O at 1.79 to 1.97 Å (N–H···O 147 to 178°)", "H9": "1 N at 1.05 Å, facing 1 O at 1.66 Å (N–H···O 168°)", "H15": "2 O at 1.07 and 1.40 Å (160° apart)", "H16": "1 N at 1.01 Å, facing 1 O at 2.10 Å (N–H···O 130°)", "O1": "1 C at 1.27 Å and 1 H at 1.40 Å", "O2, O3, O5 and O6": "1 C at 1.23 to 1.27 Å", "O4": "1 H at 1.07 Å and 1 C at 1.30 Å", "N1": "1 H at 1.02 Å and 2 C at 1.33 and 1.45 Å (C–N–C 126°)", "N2": "3 H (1 at 1.03, 1 at 1.04 and 1 at 1.05 Å) and 1 C at 1.48 Å", "N3 and N4": "2 H at 1.01 to 1.02 Å (117 to 118° apart) and 1 C at 1.33 to 1.34 Å"}, "lowest_mixture_of_other_formulas": [{"formula": "(NH4)2CO3·H2O", "space_group": "Pnma", "share_of_atoms": 0.46, "formation_energy_eV_per_atom": -0.855, "structure_is_from": "OQMD"}, {"formula": "C", "share_of_atoms": 0.203}, {"formula": "NH3·H2O", "space_group": "Pbca", "share_of_atoms": 0.189, "formation_energy_eV_per_atom": -0.675}, {"formula": "NH4CH2O2N", "space_group": "Ibam", "share_of_atoms": 0.149, "formation_energy_eV_per_atom": -0.731, "structure_is_from": "the Materials Project"}], "energy_above_that_mixture_meV_per_atom": 102}, "measured": ["Measured at an unlisted temperature: a = 5.353 Å, b = 6.931 Å, c = 9.919 Å, α = 69.58°, β = 77.93° and γ = 71.13° (Saraswathi and Vijayan, Acta Crystallographica B, 2002; COD 2103481). The relaxed volume is 5.3% smaller. In the measured cell, the relaxed fractional coordinates put every atom but H within 0.24 Å of its measured place, and every H within 0.36 Å. A measured place of H is often rough, above all where it was found with X-rays, which hardly see H and put it too near the atom that it is bonded to.", "Measured: volume 8.77 Å³/atom (293 K, diffraction)."], "notes_on_the_results": {"notes": ["DFT reaches this structure both by itself and after a learned potential has taken the relaxation's first steps. No distortion of lower symmetry was looked for, except any that an order of spins or orbitals brings, so the crystal may be unstable against one.", "Its volume ends 5% smaller and its cell's b ends 6% shorter than in the measured structure from which it began. The calculation leaves out thermal and zero-point expansion.", "The strongest bonds, judged by their lengths, form separate C₆H₁₅O₂N₄ and C₃H₃O₄ groups, and the shortest contact between those is H–O at 1.66 Å. That joins two of one kind of part, and not parts of different kinds. Between atoms other than H it is O–N at 2.70 Å.", "No moments survive from a start with parallel spins.", "The band gap is indirect, from a point near k = (−0.27, 0.08, 0.28) to a point near k = (0.25, 0.5, 0.5). The least direct gap lies at a point near k = (−0.25, 0.34, 0.31). Here k is in the reciprocal axes of the conventional cell."]}, "run_times": {"relaxation_and_ground_state": ["The learned potential PET-MAD, first guess at the structure, which DFT may not use (37 atoms): 35 s on 4 vCPUs (AMD EPYC).", "r²SCAN+rVV10 single point, 2 runs (37 atoms, 30 k-points, spin-polarised): 10 to 11 s each on 16 vCPUs.", "r²SCAN+rVV10 relaxation, 5 runs (37 atoms): from 10 s (32 k-points, 2 steps) to 22 s (144 k-points, 2 steps) on 16 vCPUs (AMD EPYC), summing to 84 s.", "r²SCAN+rVV10 single point with band energies, 3 runs (37 atoms, 32 k-points): from 9 s (bands at 15 k-points) to 23 s (bands at 130 k-points) on 16 vCPUs (AMD EPYC), summing to 47 s.", "Together these used 43 vCPU-minutes."]}}